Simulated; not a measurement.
{"material": "amorphous Si₆₅H₃₅ at 1.953 g/cm³", "nominal_atomic_percent": {"H": 35.0, "Si": 65.0}, "how_its_cells_were_made": "Learned potentials (NEPs) cooled 6 melts of about 132 atoms (starting temperature 2100 to 2300 K) at 4.5 to 20 K/ps, at the stated density. Of several coolings of each, the amorphous one of lowest energy was annealed by the learned potential PET-MAD. The amorphous ones were 6 from NEP89. VASP, in r²SCAN+rVV10 without spin, then relaxed each glass's atoms at 0 K. Springs hindered gas molecules from forming while it was hot. The density is an input. So fast a quench leaves far more dangling bonds than a real film has, and the composition may really crystallise or unmix.", "caution": "Some of these results are doubtful; see the notes after them.", "cell": "Number 4 of 6. One cell's values scatter about the glass's.", "atoms_in_the_cell": {"H": 46, "Si": 86}, "structure": {"method": "A learned potential's quench, last relaxed in r²SCAN+rVV10 by our DFT code.", "cubic_cell_side_angstrom": 12.792, "positions_angstrom": {"H": [[1.45, 1.54, 3.54], [3.13, 7.55, 1.61], [10.68, 10.4, 9.77], [2.58, 10.23, 10.57], [11.57, 8.22, 9.77], [0.24, 9.84, 6.07], [0.33, 2.74, 7.83], [1.46, 0.87, 10.2], [12.42, 4.71, 8.01], [1.23, 10.27, 0.84], [2.77, 7.72, 10.45], [11.91, 9.93, 12.61], [3.13, 9.39, 2.99], [1.48, 0.94, 12.51], [12.36, 9.65, 3.14], [3.84, 11.7, 12.6], [0.82, 6.26, 3.21], [2.6, 2.11, 7.34], [2.6, 10.42, 7.11], [0.82, 12.17, 6.18], [0.82, 8.25, 4.55], [0.25, 8.91, 8.08], [4.63, 7.74, 11.97], [4.17, 0.74, 7.36], [6.36, 7.94, 0.89], [2.76, 6.26, 12.41], [1.16, 7.27, 0.63], [1.77, 4.95, 1.78], [2.97, 0.17, 5.63], [5.84, 7.99, 5.95], [3.49, 7.05, 3.94], [11.4, 11.53, 11.44], [2.28, 3.79, 3.69], [1.93, 4.36, 7.85], [1.86, 5.55, 10.14], [12.73, 1.13, 6.13], [2.38, 10.68, 5.01], [0.8, 4.19, 4.44], [3.7, 9.64, 0.65], [11.17, 8.63, 5.44], [11.7, 12.64, 8.81], [5.65, 6.3, 4.53], [9.39, 10.1, 0.81], [4.78, 2.31, 5.88], [10.2, 9.06, 3.03], [2.47, 7.13, 5.65]], "Si": [[11.22, 2.47, 3.4], [12.2, 3.92, 4.91], [7.14, 4.94, 12.08], [8.02, 6.53, 8.35], [10.33, 12.76, 8.21], [12.28, 11.14, 3.32], [5.55, 9.36, 6.47], [10.18, 2.21, 7.63], [8.02, 2.01, 10.28], [0.33, 0.62, 0.62], [10.23, 12.39, 11.78], [3.61, 3.38, 3.19], [4.56, 4.91, 1.74], [6.57, 2.43, 8.44], [2.62, 7.23, 7.13], [6.41, 1.71, 3.44], [6.14, 10.37, 2.69], [12.74, 7.22, 3.94], [8.81, 12.62, 9.97], [12.63, 11.2, 5.62], [0.49, 1.97, 2.48], [9.2, 5.95, 11.62], [3.92, 10.19, 2.01], [4.76, 3.89, 8.85], [0.22, 7.02, 12.28], [9.83, 6.44, 2.07], [3.7, 5.11, 12.34], [6.82, 11.3, 0.6], [8.83, 10.69, 4.81], [12.45, 4.76, 12.52], [4.54, 5.93, 7.63], [5.18, 11.95, 9.87], [10.29, 8.97, 9.7], [10.08, 0.73, 4.46], [9.98, 2.7, 1.42], [3.04, 12.26, 2.48], [3.51, 9.35, 7.62], [9.14, 11.58, 0.89], [11.66, 5.98, 7.84], [10.01, 3.24, 9.67], [11.2, 1.54, 12.53], [2.69, 3.03, 12.18], [4.35, 1.38, 2.2], [10.46, 11.83, 6.08], [12.26, 2.43, 6.66], [7.69, 2.54, 1.69], [3.28, 11.83, 4.72], [4.11, 7.01, 2.59], [5.21, 3.25, 4.8], [7.23, 9.58, 11.79], [9.26, 8.31, 11.74], [1.42, 2.36, 10.3], [10.02, 11.72, 3.04], [7.88, 5.21, 6.42], [12.02, 3.08, 10.93], [8.13, 2.88, 6.71], [6.19, 8.09, 2.38], [5.69, 5.35, 5.68], [7.38, 10.17, 7.71], [5.31, 5.23, 10.7], [11.24, 8.19, 2.42], [9.11, 6.43, 4.86], [5.9, 6.95, 9.28], [11.35, 5.97, 5.42], [4.71, 1.86, 12.72], [2.57, 3.14, 8.42], [7.76, 6.45, 2.89], [1.49, 6.99, 10.33], [5.5, 11.08, 4.85], [5.06, 12.45, 12.15], [7.9, 1.13, 5.15], [1.0, 11.52, 1.63], [10.35, 4.82, 0.59], [7.01, 12.08, 6.32], [6.87, 4.73, 1.63], [5.33, 8.53, 10.92], [9.04, 8.56, 7.76], [9.67, 8.64, 5.52], [11.34, 8.58, 0.09], [5.51, 0.41, 7.92], [3.87, 10.03, 9.84], [7.25, 10.94, 9.89], [1.23, 3.73, 1.12], [0.59, 7.48, 8.26], [9.83, 5.52, 9.39], [6.92, 2.6, 12.26]]}}, "density": {"method": "It's an input.", "g_per_cm3": 1.95}, "pressure": {"method": "The static pressure at that density, in r²SCAN+rVV10 by our DFT code.", "known_error": "It was within 1.5 GPa of VASP's in 19 films. It depends on the quench, and isn't a prediction of a deposited film's stress.", "gpa": 2.7}, "thermal_conductivity": {"method": "Calculated by the harmonic theory of Allen and Feldman, in r²SCAN+rVV10 without spin, by our plane-wave PAW DFT code. That relaxed the cell's atoms again at its volume, to 0.003 eV/Å, and found its force constants by perturbation theory, at 500 eV and the k-point (¼, ¼, ¼). They were interpolated to 4×4×4 wavevectors. The long-ranged forces of the Born charges are left out in this cell, where the filled and empty levels at that k-point, which may be a defect's, lie within 0.5 eV, and the levels there are smeared by 0.05 eV. A mode's diffusivity sums its couplings to the others by the heat flux, and we gave that sum's delta function a Gaussian's standard deviation of 1.1 meV, which is four spacings of the lower half of the modes. The modes have Bose–Einstein statistics, and the structure is frozen at every temperature. Anharmonicity, the long free paths of sound waves, any electrons' heat and a film's interfaces are left out.", "known_error": "It failed its check, and can read far too low. For 17 films of silicon nitride, silicon and carbon at room temperature, it gave a median 0.7 of the measured value, and 0.4 to 1.0 for eight in ten. It told them apart no better than one constant does. Hydrogenated silicon came out at a third of the measured value, and a bulk diamond-like carbon at under a tenth. Three carbon films read 0.8 to 1.5 at room temperature, and 0.4 to 0.9 at 100 K.", "at_300_k_w_per_m_k": 0.499, "along_x_y_and_z_at_300_k_w_per_m_k": [0.459, 0.478, 0.56], "by_temperature_w_per_m_k": {"100 K": 0.31, "150 K": 0.394, "200 K": 0.445, "250 K": 0.478, "300 K": 0.499, "400 K": 0.524, "500 K": 0.537, "600 K": 0.545}}, "notes_on_the_results": {"caution": ["Some or all of this glass's cells have partly unmixed, into domains about as wide as a cell. So the values can depend on the cell's size, and needn't be a uniform glass's."]}, "run_times": ["r²SCAN+rVV10 relaxation, perturbation theory and Allen–Feldman sums in our DFT code (132 atoms): 1,675 s on 16 vCPUs (AMD EPYC)."]}